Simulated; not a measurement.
{"formula": "Cu2SO4", "space_group": "C2/c", "property": "refractive index and optical absorption", "method": {"name": "r²SCAN by independent particles, moved to HSE06's gap, without excitons, local fields, phonons or spin–orbit coupling", "program": "dft", "known_error": "In our tests on 54 crystals with direct gaps over 1.2 eV, it missed the refractive index measured below the gap by 3% on average, while Abbe numbers were about a quarter too high, and absorption near the edge was often only half the measured."}, "notes": ["The onsets share the error of HSE06's gap. In our tests on 80 compounds of Cu or Ag, HSE06 missed the measured gap by 0.35 eV on average, and was usually too narrow.", "The remaining notes are on the crystal's structure and ground state.", "r²SCAN binds monovalent Cu in oxides too weakly against divalent Cu and the metal, by about 0.1 eV for each Cu atom in our test against measurement. So it makes Cu₂O unstable against CuO and Cu, though the real one is stable.", "r²SCAN puts Cu's and Ag's filled d levels too high, so such a compound's gap is typically 0.8 to 1.5 eV too narrow, and can close."], "structure": {"cell": {"a": 9.125, "b": 4.644, "c": 9.672, "beta": 117.71}, "sites": [["Cu", "8f", 0.2298, 0.047, 0.083], ["S", "4e", 0, 0.9446, 0.25], ["O", "8f", 0.0783, 0.1337, 0.39], ["O", "8f", 0.1266, 0.238, 0.7353]], "relaxed_in": "r²SCAN", "starting_structure": "a calculated one from the Open Quantum Materials Database"}, "values": {"refractive_index_at_long_wavelengths": 1.79, "electronic_permittivity": 3.22, "refractive_index_at_589_nm": 1.83, "refractive_index_at_589_nm_by_polarisation": {"nearly perpendicular to the bc plane": 1.79, "along b": 1.85, "at 9° from c": 1.86}, "birefringence_at_long_wavelengths": 0.054, "birefringence_at_589_nm": 0.069, "abbe_number": 28, "onset_of_direct_absorption_at_1_per_μm_eV": 3.81, "onset_above_band_gap_eV": 0.77, "onset_of_direct_absorption_at_10_per_μm_eV": 4.37, "direct_absorption_at_589_nm_per_μm": 0, "efficiency_of_an_ideal_solar_cell_0.5_μm_thick_by_direct_absorption_percent": 0.6}, "ground_state": {"method": "r²SCAN", "program": "dft", "energy_above_hull_meV_per_atom": 101, "magnetic_order": "none"}, "notes_on_the_results": {"notes": ["Every transition is moved up by 1.48 eV, which makes the least direct gap 3.30 eV, as in HSE06. The band gap in HSE06 is 3.05 eV, and without phonons nothing is absorbed between the two.", "The transition across r²SCAN's least direct gap, at Γ, is weak: its Kane energy 2|p|²/m is 0.02 eV, as a mean over polarisations. No transition at that point up to 3.0 eV higher has a mean Kane energy of 1 eV.", "Direct absorption that is under 1 per μm, but can still matter in a thick piece, begins at the least direct gap of 3.30 eV.", "Some polarisation reaches 1 per μm at 3.72 eV, and at 4.04 eV all of them do, a spread of 0.32 eV. The first polarisation lies at 9° from a and the last at 54° from a, 63° apart.", "Up to 10 eV, the mean ε₂, smoothed, has peaks of 1.4 at 5.2 eV and 2.9 at 7.5 eV.", "Sunlight (AM1.5G) offers 1.6 mA/cm² above the band gap of 3.05 eV, of which a film 500 nm thick on a mirror, with no reflection at its front, absorbs 0.3 by direct transitions. With only the radiative loss of a perfect absorber with that gap, a film's efficiency would be 0.6%.", "The remaining notes are on the crystal's structure and ground state.", "Another structure of this formula, one from the Materials Project in space group Fddd, lies 27 meV per atom below the crystal."]}, "run_times": {"this_property": ["HSE06 single point with band energies (14 atoms, 64 k-points, bands at 4 k-points): 36 s on 16 vCPUs (AMD EPYC).", "r²SCAN single point with independent-particle optics, 2 runs (14 atoms, 108 k-points): 19 s (1 k-point for the optics, 20 empty bands) and 6.5 min (41 empty bands) on 4 vCPUs (AMD EPYC).", "Together these used 37 vCPU-minutes."]}}